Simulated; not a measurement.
{"formula": "KFe(HPO3)2", "space_group": "P6_3mc", "property": "effective masses", "method": {"name": "r²SCAN+U without spin–orbit coupling or phonons, as the bare bands' conductivity masses, averaged over each edge's carriers at 300 K", "program": "The DFT code and BoltzTraP2 26.3.1"}, "notes": ["A carrier's mass is the harmonic mean over directions.", "The distance to the next band is the least at one k-point, among the states within 0.1 eV of the edge.", "The masses are averaged over magnetic domains.", "The moments are held in their order, which a real crystal may have lost at 300 K. Another order, even of nearly the same energy, can halve or double a heavy mass.", "Values are capped at 50 mₑ. A heavier mass is only rough, and the interpolation's noise can make it far too light.", "These masses can depend strongly on the U, and with the same U two codes differed by a quarter in one of our tests. Real carriers in such a crystal may hop as small polarons, which are left out.", "The remaining notes are on the crystal's structure and ground state.", "In our tests on oxides, the gap in r²SCAN with a U missed measured ones by 0.5 eV on average, and was about as often too wide as too narrow.", "r²SCAN+U can choose the wrong magnetic order, or give one to a crystal that really has none."], "caution": "Some of these results are doubtful; see the notes after them.", "structure": {"cell": {"a": 5.342, "c": 12.21}, "sites": [["K", "2b", "1/3", "2/3", 0], ["Fe", "2b", "1/3", "2/3", 0.296], ["H", "2a", 0, 0, 0.2399], ["H", "2b", "1/3", "2/3", 0.5515], ["P", "2a", 0, 0, 0.3537], ["P", "2b", "1/3", "2/3", 0.6657], ["O", "6c", 0.1572, 0.8428, 0.3937], ["O", "6c", 0.4921, 0.5079, 0.6987]], "relaxed_in": "r²SCAN+U (U = 2.5 eV on Fe)", "starting_structure": "a calculated one from the Materials Cloud three-dimensional crystals database, as copied in the data set Massive Atomic Diversity"}, "values": {"electron_mass_mₑ": 6.9, "electron_masses_by_direction_mₑ": {"in the ab plane": 4.6, "along c": "over 50"}, "electron_density_of_states_mass_mₑ": 12, "effective_density_of_conduction_states_at_300_K_per_cm3": 1e+21, "distance_to_the_next_conduction_band_of_its_spin_eV": 0.0, "hole_mass_mₑ": 2.0, "hole_masses_by_direction_mₑ": {"in the ab plane": 1.4, "along c": "over 50"}, "hole_density_of_states_mass_mₑ": 3.7, "effective_density_of_valence_states_at_300_K_per_cm3": 1.8e+20, "distance_to_the_next_valence_band_of_its_spin_eV": 0.0}, "ground_state": {"method": "r²SCAN+U", "program": "dft", "energy_above_hull_meV_per_atom": 34, "magnetic_order": "antiferromagnetic"}, "notes_on_the_results": {"notes": ["Electrons: 4.64 mₑ in the ab plane and 330 along c, with a harmonic mean of 6.91. Their density-of-states mass, with all bands and valleys, is 11.9 mₑ. At the edge's own wavevector, the next band of its spin lies 0.01 eV higher. Among the states within 0.1 eV of the edge, that vertical distance falls to zero.", "Holes: 1.36 mₑ in the ab plane and 250 along c, with a harmonic mean of 2.03. Their density-of-states mass, with all bands and valleys, is 3.74 mₑ. At the edge's own wavevector, the next band of its spin lies 0.01 eV lower. Among the states within 0.1 eV of the edge, that vertical distance falls to zero.", "The magnetic cell is twice as large as the crystal's primitive cell. That folds the bands, so the next band can be the same one, brought from another wavevector."], "on_the_method": {"known_error": "We have no test on magnets or on bands as narrow as its electrons', whose masses depend strongly on the functional and the U, and whose real carriers often hop as small polarons."}}, "run_times": {"this_property": ["r²SCAN+U single point with band energies, 6 runs (48 atoms, 72 k-points, spin-polarised): from 39 s (bands at 1 k-point) to 6.7 min (bands at 320 k-points) on 16 vCPUs (AMD EPYC), summing to 20 min.", "BoltzTraP2, band interpolation and Boltzmann transport (48 atoms, 24 bands, 207 irreducible k-points): 6 s on 4 vCPUs (AMD EPYC).", "Together these used 5.3 vCPU-hours."]}}